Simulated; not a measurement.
{"formula": "TiVCu4Al2", "space_group": "P4/mmm", "property": "orbital make-up of the electronic states", "method": {"name": "r²SCAN, with Löwdin's projections of the states", "program": "our DFT code", "known_error": "In our tests on 61 crystals, our DFT code and VASP agreed within 0.05 eV on a centre and 1 point on a share nine times in ten, but another choice of orbitals often changes a share by 10 to 60% of itself, and typically moves a centre by 0.1 eV, or by 0.3 for an early metal's d and 0.7 for a metal's p."}, "notes": ["Our DFT code projects the states on free atoms' orbitals, made orthogonal by Löwdin's method, and our own script averages over energy, so counts and shares are approximate.", "A shell's centre is the mean energy of the middle 80% of its filled states, over all its element's atoms, and its marks are the means around their 10% and 90% points. Its count includes its share of the bonds, so a formally empty shell has one too.", "Energies are from the Fermi level, and states are counted down to −12 eV, or −17 for Ti 3d, V 3d and Al 3p. A shell may have gaps between its marks, so its centre is a mean and needn't be a level. Weight in a distant band can pull a mark far out, and the centre too.", "Densities of states are of both spins, and are converged to about 5%, except beside narrow peaks and in dips. Those at the Fermi level are averaged over about 0.1 eV, so beside a steep edge they take in its tail.", "The rest of the states lies in shells that aren't named, such as most elements' outer s, or in no orbital, as between the atoms. Most metals' empty p shells aren't projected on, so their neighbours' counts and shares take in part of that weight.", "The remaining notes are on the crystal's structure and ground state.", "r²SCAN can give a metal moments that are too large, or that the real one lacks, and can choose the wrong order."], "caution": "The crystal's structure or ground state is in some doubt; see the notes after the results.", "values": {"filled_shells": {"Ti 3d": {"electrons_per_atom": 3.1, "centre_eV": -2.39, "lower_mark_eV": -5.4, "upper_mark_eV": -0.4}, "V 3d": {"electrons_per_atom": 4.0, "centre_eV": -1.86, "lower_mark_eV": -4.9, "upper_mark_eV": -0.3}, "Cu 3d": {"electrons_per_atom": 9.7, "centre_eV": -3.95, "lower_mark_eV": -4.9, "upper_mark_eV": -2.8}, "Al 3p": {"electrons_per_atom": 2.9, "centre_eV": -3.72, "lower_mark_eV": -6.7, "upper_mark_eV": -1.1}}, "states_at_the_fermi_level_per_eV_per_atom": 0.45, "mean_states_per_eV_per_atom_in_ranges_from_the_fermi_level": {"−1.5 to 0 eV": 0.5, "−0.3 to 0 eV": 0.34, "0 to 0.3 eV": 0.57, "0 to 1.5 eV": 0.73}, "shares_at_the_fermi_level_percent": {"V 3d": 38, "Ti 3d": 29, "Cu 3d": 9, "Al 3p": 8, "the rest": 15}, "states_at_the_fermi_level_per_eV_per_atom_of_its_element": {"Ti 3d": 1.03, "V 3d": 1.37, "Cu 3d": 0.082, "Al 3p": 0.14}}, "structure": {"cell": {"a": 4.223, "c": 5.935}, "sites": [["Ti", "1a", 0, 0, 0], ["V", "1d", 0.5, 0.5, 0.5], ["Cu", "4i", 0, 0.5, 0.2467], ["Al", "1b", 0, 0, 0.5], ["Al", "1c", 0.5, 0.5, 0]], "relaxed_in": "r²SCAN", "starting_structure": "a calculated one from the Open Quantum Materials Database"}, "ground_state": {"method": "r²SCAN", "program": "our DFT code", "energy_above_hull_meV_per_atom": 59, "magnetic_order": "antiferromagnetic"}, "notes_on_the_results": {"notes": ["Within 1.5 eV of the Fermi level the density of states, per eV and atom and averaged over about 0.1 eV, is highest (1.03) at the upper end of that range. Within 1.5 eV of the Fermi level it is lowest (0.32) at −0.15 eV.", "The remaining notes are on the crystal's structure and ground state.", "In its magnetic order, a distortion strains the crystal by up to 0.4%, which is averaged out in the structure that is given."]}, "run_times": {"this_property": ["Our DFT code, r²SCAN single point with density of states (16 atoms, 225 k-points, 1,600-point k-mesh for the density of states, spin-polarised): 45 s on 16 vCPUs (AMD EPYC)."]}}